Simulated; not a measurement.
{"formula": "TmCoGa5", "space_group": "P4/mmm", "property": "orbital make-up of the electronic states", "method": {"name": "r²SCAN, with Löwdin's projections of the states", "program": "our DFT code", "known_error": "In our tests on 61 crystals, our DFT code and VASP agreed within 0.05 eV on a centre and 1 point on a share nine times in ten, but another choice of orbitals often changes a share by 10 to 60% of itself, and typically moves a centre by 0.1 eV, or by 0.3 for an early metal's d and 0.7 for a metal's p."}, "notes": ["Our DFT code projects the states on free atoms' orbitals, made orthogonal by Löwdin's method, and our own script averages over energy, so counts and shares are approximate.", "A shell's centre is the mean energy of the middle 80% of its filled states, over all its element's atoms, and its marks are the means around their 10% and 90% points. Its count includes its share of the bonds, so a formally empty shell has one too.", "Energies are from the Fermi level, and states are counted down to −12 eV, or −17 for Tm 5d, Ga 4s and Ga 4p. A shell may have gaps between its marks, so its centre is a mean and needn't be a level. Weight in a distant band can pull a mark far out, and the centre too.", "Densities of states are of both spins, and are converged to about 5%, except beside narrow peaks and in dips. Those at the Fermi level are averaged over about 0.1 eV, so beside a steep edge they take in its tail.", "The rest of the states lies in shells that aren't named, such as most elements' outer s, or in no orbital, as between the atoms. Most metals' empty p shells aren't projected on, so their neighbours' counts and shares take in part of that weight.", "The d shell of Tm is wide enough to take in part of the neighbours' states, so its weight in the filled states and at the Fermi level can be too high.", "The remaining notes are on the crystal's structure and ground state.", "Tm is calculated as trivalent, with its 4f electrons held in the core, so their moment and levels are left out. Its PAW file is pslibrary's, regenerated with an added f projector that was set by agreement with VASP."], "values": {"filled_shells": {"Tm 5d": {"electrons_per_atom": 2.6, "centre_eV": -3.15, "lower_mark_eV": -7.4, "upper_mark_eV": -0.8}, "Co 3d": {"electrons_per_atom": 8.0, "centre_eV": -1.86, "lower_mark_eV": -3.4, "upper_mark_eV": -0.8}, "Ga 4s": {"electrons_per_atom": 1.0, "centre_eV": -6.71, "lower_mark_eV": -10.0, "upper_mark_eV": -3.0}, "Ga 4p": {"electrons_per_atom": 2.0, "centre_eV": -3.83, "lower_mark_eV": -8.6, "upper_mark_eV": -1.0}}, "states_at_the_fermi_level_per_eV_per_atom": 0.25, "mean_states_per_eV_per_atom_in_ranges_from_the_fermi_level": {"−1.5 to 0 eV": 0.56, "−0.3 to 0 eV": 0.27, "0 to 0.3 eV": 0.25, "0 to 1.5 eV": 0.37}, "shares_at_the_fermi_level_percent": {"Ga 4p": 45, "Co 3d": 28, "Tm 5d": 16, "Ga 4s": 9, "the rest": 3}, "states_at_the_fermi_level_per_eV_per_atom_of_its_element": {"Tm 5d": 0.28, "Co 3d": 0.51, "Ga 4s": 0.031, "Ga 4p": 0.16}}, "structure": {"cell": {"a": 4.158, "c": 6.7}, "sites": [["Tm", "1a", 0, 0, 0], ["Co", "1b", 0, 0, 0.5], ["Ga", "1c", 0.5, 0.5, 0], ["Ga", "4i", 0, 0.5, 0.3096]], "relaxed_in": "r²SCAN", "starting_structure": "a calculated one from the Materials Project"}, "ground_state": {"method": "r²SCAN", "program": "our DFT code", "energy_above_hull_meV_per_atom": 0, "magnetic_order_without_4f_moments": "none"}, "notes_on_the_results": {"notes": ["Within 1.5 eV of the Fermi level the density of states, per eV and atom and averaged over about 0.1 eV, is highest (1.27) at −1.40 eV. It stays above half of that from −1.73 to −1.12 eV, which reaches beyond those 1.5 eV. Within 1.5 eV of the Fermi level it is lowest (0.24) at +0.15 eV."]}, "run_times": {"this_property": ["Our DFT code, r²SCAN single point with density of states (7 atoms, 486 k-points, 2,560-point k-mesh for the density of states): 40 s on 4 vCPUs (AMD EPYC)."]}}